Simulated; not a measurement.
{"formula": "MgS2O7", "space_group": "P-1", "property": "Seebeck coefficient against doping and temperature", "of": {"carriers": "electrons"}, "method": {"name": "Boltzmann equation at a constant relaxation time, on HSE06's bands with spin–orbit coupling, as our own script fitted them to its levels and r²SCAN's", "program": "The DFT code and BoltzTraP2 26.3.1", "known_error": "In our only tests with gaps over 1 eV in r²SCAN, on three oxides and TiCoSb, whose gaps reach 2.2 eV, it fell short of all 14 measured coefficients, typically by a third. Our checks add no k-points between the lines that a note describes, so a value can occasionally be off by several times what they show, above all where many bands cross near an edge, as in a supercell."}, "notes": ["Each mass is that of one parabolic band with as many electrons and the same conductivity or Seebeck coefficient.", "The values without an axis are for grains of all orientations side by side. In so low a symmetry the axes are the conductivity's principal ones, which are found anew at each doping and temperature.", "While one sign of carrier conducts, the coefficient depends on how the relaxation time changes with energy, and not on its length. The second set of values has scattering in proportion to the density of states, which in doped crystals missed measurements by more, nearly always falling short, and sometimes had the wrong sign.", "The highest power factor is sought among the dopings of 10¹⁷ to 10²¹ per cm³ that give the coefficient the carriers' own sign, and leave the Fermi level within 0.5 eV of the gap.", "Doping only moves the Fermi level in the static crystal's bands, which is crude at 10²¹ per cm³. Phonon drag and polarons are left out, and whether the crystal can be so doped or so heated isn't calculated.", "The remaining notes are on the crystal's structure and ground state.", "The gap in r²SCAN is typically 20 to 30% too narrow, by our tests."], "caution": "Some of these results are doubtful; see the notes after them.", "values": {"net_doping_per_cm3": [1e+18, 1e+19, 1e+20, 1e+21], "seebeck_coefficient_microvolt_per_K": {"300 K": [-427, -235, -81, null], "600 K": [-518, -321, -142, null], "900 K": [-571, -374, -186, null]}, "seebeck_coefficient_with_scattering_by_density_of_states_microvolt_per_K": {"300 K": [-381, -192, -54, null], "600 K": [-470, -274, -102, null], "900 K": [-520, -323, -140, null]}, "seebeck_coefficient_by_axis_microvolt_per_K": {"best conducting": {"300 K": [-428, -235, -81, null], "600 K": [-519, -323, -144, null], "900 K": [-574, -377, -190, null]}, "second": {"300 K": [-427, -234, -81, null], "600 K": [-517, -321, -141, null], "900 K": [-570, -372, -185, null]}, "third": {"300 K": [-426, -234, -80, null], "600 K": [-516, -320, -140, null], "900 K": [-567, -370, -182, null]}}, "conductivity_over_relaxation_time_1e18_per_ohm_m_s": {"300 K": [0.047, 0.47, 4.5, null], "600 K": [0.045, 0.45, 4.4, null], "900 K": [0.044, 0.44, 4.3, null]}, "conductivity_over_relaxation_time_by_axis_1e18_per_ohm_m_s": {"best conducting": {"300 K": [0.057, 0.57, 5.5, null], "600 K": [0.056, 0.56, 5.4, null], "900 K": [0.054, 0.54, 5.3, null]}, "second": {"300 K": [0.043, 0.42, 4.1, null], "600 K": [0.041, 0.41, 4.0, null], "900 K": [0.04, 0.4, 3.9, null]}, "third": {"300 K": [0.041, 0.41, 3.9, null], "600 K": [0.039, 0.39, 3.8, null], "900 K": [0.038, 0.38, 3.6, null]}}, "fermi_level_above_the_conduction_band_bottom_eV": {"300 K": [-0.06, 0.0, 0.12, null], "600 K": [-0.18, -0.06, 0.11, null], "900 K": [-0.32, -0.14, 0.08, null]}, "conductivity_mass_in_electron_masses": {"300 K": [0.6, 0.6, 0.62, null], "600 K": [0.62, 0.62, 0.64, null], "900 K": [0.64, 0.64, 0.66, null]}, "seebeck_mass_in_electron_masses": {"300 K": [0.6, 0.6, 0.6, null], "600 K": [0.6, 0.6, 0.61, null], "900 K": [0.61, 0.61, 0.61, null]}, "highest_power_factor_over_relaxation_time_1e10_W_per_m_K2_s": {"300 K": 3.3, "600 K": 8.9, "900 K": 16}, "doping_at_that_power_factor_per_cm3": {"300 K": 4e+19, "600 K": 1e+20, "900 K": 2e+20}, "seebeck_coefficient_at_that_power_factor_microvolt_per_K": {"300 K": -133, "600 K": -137, "900 K": -138}, "gap_of_these_bands_eV": 7.86}, "structure": {"cell": {"a": 4.912, "b": 6.978, "c": 8.241, "alpha": 92.39, "beta": 94.72, "gamma": 105.92}, "sites": [["Mg", "1a", 0, 0, 0], ["Mg", "1h", 0.5, 0.5, 0.5], ["S", "2i", 0.0032, 0.6427, 0.2661], ["S", "2i", 0.3689, 0.7506, 0.811], ["O", "2i", 0.0885, 0.8072, 0.1643], ["O", "2i", 0.1597, 0.3208, 0.6034], ["O", "2i", 0.159, 0.8596, 0.8199], ["O", "2i", 0.2175, 0.5245, 0.8624], ["O", "2i", 0.2308, 0.5571, 0.3155], ["O", "2i", 0.3969, 0.1894, 0.0633], ["O", "2i", 0.4464, 0.7294, 0.6469]], "relaxed_in": "r²SCAN", "starting_structure": "a calculated one from the Materials Project"}, "ground_state": {"method": "r²SCAN", "program": "dft", "energy_above_hull_meV_per_atom": 0, "magnetic_order": "none"}, "notes_on_the_results": {"notes": ["The bands are r²SCAN's, corrected by a fit to HSE06's own levels at 40 k-points. Near the edges the fit misses a point that is left out of it by about 1 meV, on average.", "The bands have a gap of 7.86 eV, against a gap of 6.62 eV in r²SCAN with spin–orbit coupling.", "Within 0.3 eV of their bottom, the conduction bands have minima at Γ (one valley).", "The sums count the calculated bands' states within 1.2 eV of the band edges, with BoltzTraP2's limit on the Fermi function's argument (fd._FD_XMAX) set to 60. For the second set, our script finds the mean squared velocity at each energy in bins of 0.005 meV, on up to eight randomly shifted k-meshes.", "BoltzTraP2 interpolated the bands from 754 k-points that symmetry leaves distinct, and misses further points near the edges by about 1 meV. The crystal's lattice planes lie up to 8.2 Å apart, so each k-point near a band edge was put on a line of 16 across the zone, at right angles to those planes. As a check, the sums were repeated with lines of half as many, and with a Fourier series that is smoother from one line to the next, each time with other random shifts. That changes the given tables of Seebeck coefficients and conductivities by 3% or less, with a coefficient's size taken as at least 86 μV/K and at most 500.", "A null Seebeck coefficient at one doping is where the Fermi level would lie over 0.5 eV beyond the gap, which wasn't calculated."]}, "run_times": {"this_property": ["r²SCAN+SOC single point with band energies, 10 runs (20 atoms, 40 k-points): from 15 s (bands at 10 k-points) to 3.5 min (bands at 111 k-points) on 16 vCPUs, summing to 13 min.", "Gaussian-process model of a hybrid's correction to the bands, 3 runs: 2 s each on 4 vCPUs (AMD EPYC), summing to 6 s.", "HSE06+SOC single point with band energies, 2 runs (20 atoms, 18 k-points, light settings): 2.4 min (bands at 12 k-points) and 3.1 min (bands at 18 k-points) on 16 vCPUs (AMD EPYC).", "BoltzTraP2, band interpolation and Boltzmann transport, 3 runs (20 atoms, 12 bands): from 25 s to 35 s (both of those: 754 irreducible k-points) on 4 vCPUs (AMD EPYC), summing to 91 s.", "BoltzTraP2, band interpolation and search for valleys (20 atoms, 12 bands, 206 irreducible k-points): 4 s on 4 vCPUs (AMD EPYC).", "Together these used 4.9 vCPU-hours."]}}